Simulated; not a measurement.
{"formula": "La3NbO7", "space_group": "C222_1", "property": "surface energy and band edges", "of": {"face": "(1 1 0)", "terminations": ["O, with 2 O at 0.33 Å beneath it as cut", "O, with O at 1.43 Å and 2 O at 1.57 Å beneath it as cut"]}, "method": {"name": "r²SCAN on a slab, with HSE06 for the band edges that are marked so", "program": "dft", "known_error": "In our tests on ten faces, ionisation energies were on average 0.4 eV off in HSE06 and 0.8 in r²SCAN, and up to 1.1 and 1.7 too low (MgO), and seven faces' affinities 0.3 and 0.4 eV off on average, and up to 0.9 and 1.2; the surface energy is untested."}, "notes": ["The band edges are the crystal's own, and leave out the face's states in the gap, which either side may hold.", "The cut parts a slightly buckled plane of atoms, and a face that ends in the whole plane can have very different values.", "The cut breaks 15.1 La–O (2.34 to 3.00 Å) and 1.9 Nb–O (2.03 Å) bonds per nm², for the two new faces together.", "The slab's two sides differ, so its energy and stress are their means, and any pair of numbers is in the order of the terminations.", "The slab is bare and stoichiometric. A learned potential (PET-OMat) chose its cut and starting positions, from which r²SCAN relaxed it, with its middle held. A reconstruction may have been missed.", "The remaining notes are on the crystal's structure and ground state.", "In a wide-gap oxide of Ti, V, Nb, Ta, Mo or W, the gap in r²SCAN is typically 0 to 15% below the measured edge of absorption, by our tests."], "caution": "Some of these results are doubtful; see the notes after them.", "structure": {"cell": {"a": 7.774, "b": 11.052, "c": 7.824}, "sites": [["La", "4a", 0.0198, 0, 0], ["La", "8c", 0.2339, 0.2672, 0.7556], ["Nb", "4a", 0.5009, 0, 0], ["O", "4b", 0, 0.1285, 0.25], ["O", "4b", 0, 0.552, 0.25], ["O", "4b", 0, 0.8655, 0.25], ["O", "8c", 0.1779, 0.3772, 0.0333], ["O", "8c", 0.1963, 0.38, 0.478]], "relaxed_in": "r²SCAN", "starting_structure": "a calculated one from the Alexandria database", "slab": {"atoms": 66, "thickness_A": 19.1, "surface_cell": {"a": 6.76, "b": 7.82, "gamma": 90.0}}}, "values": {"mean_surface_energy_J_per_m2": 0.87, "ionisation_energy_eV": [5.85, 6.45], "electron_affinity_eV": [2.35, 2.95], "ionisation_energy_hse06_eV": [6.54, 7.11], "electron_affinity_hse06_eV": [2.04, 2.62], "filled_surface_states_above_valence_top_eV": 0.36, "mean_tensile_surface_stress_averaged_over_directions_N_per_m": 1.3, "outer_atoms_move_out_from_slab_middle_A": [{"O": -0.26}, {"O": -0.29}]}, "ground_state": {"method": "r²SCAN", "program": "dft", "energy_above_hull_meV_per_atom": 8, "magnetic_order": "none"}, "notes_on_the_results": {"notes": ["The surface stress isn't converged with thickness: a thinner slab gives 1.0 N/m.", "The remaining notes are on the crystal's structure and ground state.", "The crystal lies 8 meV per atom above another structure of this formula, a measured one (COD 1001651) in space group Pnma."]}, "run_times": {"this_property": ["The learned potential PET-OMat, first guess at the structure, which DFT may not use (22 atoms): 9 s on 4 vCPUs (AMD EPYC).", "The learned potential PET-OMat, screening and relaxations of candidate slabs, 3 runs (at most 128 atoms): from 2.8 min (1 face) to 8.3 min (13 faces) on 16 vCPUs, summing to 15 min.", "r²SCAN relaxation in a fixed cell, 6 runs (cell with vacuum): from 40 s (44 atoms, 9 k-points, 7 steps) to 4.5 min (132 atoms, 6 k-points, 7 steps) on 16 vCPUs, summing to 9.6 min.", "r²SCAN single point, 10 runs (cell with vacuum): from 14 s (88 atoms, 2 k-points) to 2.8 min (132 atoms, 6 k-points) on 16 vCPUs, summing to 9.8 min.", "r²SCAN single point, 4 runs: from 29 s (22 atoms, 36 k-points) to 67 s (22 atoms, 48 k-points) on 4 vCPUs (Intel Xeon), summing to 2.7 min.", "r²SCAN single point with band energies, 3 runs (cell with vacuum): from 2.2 min (66 atoms, 9 k-points, bands at 20 k-points) to 5.5 min (132 atoms, 6 k-points, bands at 14 k-points) on 16 vCPUs (Intel Xeon), summing to 11 min.", "r²SCAN single point with band energies (22 atoms, 3×3×3 k-mesh, bands at 1 k-point): 31 s on 4 vCPUs (Intel Xeon).", "HSE06 single point with band energies (22 atoms, 3×3×3 k-mesh, bands at 5 k-points): 40 s on 16 vCPUs (Intel Xeon).", "HSE06 single point, 3 runs (cell with vacuum): from 30 s (44 atoms, 4 k-points) to 7.0 min (88 atoms, 2 k-points) on 16 vCPUs, summing to 8.8 min.", "Together these used 15 vCPU-hours.", "These runs were for 3 cuts of its faces together."]}}